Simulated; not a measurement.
{"formula": "C16H13N3O4S2", "space_group": "P-1", "property": "effective masses", "method": {"name": "r²SCAN+rVV10 without spin–orbit coupling or phonons, as the bare bands' conductivity masses, averaged over each edge's carriers at 300 K", "program": "The DFT code and BoltzTraP2 26.3.1"}, "notes": ["A carrier's mass is the harmonic mean over directions.", "The distance to the next band is the least at one k-point, among the states within 0.1 eV of the edge.", "A density-of-states mass gives the effective density of states at 300 K, and can lie under the conductivity mass where a band isn't parabolic.", "Values are capped at 50 mₑ. A heavier mass is only rough, and the interpolation's noise can make it far too light.", "Coordinates of k are in the reciprocal axes of the conventional cell.", "The remaining notes are on the crystal's structure and ground state.", "In a crystal of molecules, the gap in r²SCAN+rVV10 was typically 35 to 45% narrower than by G₀W₀ in our tests."], "values": {"electron_mass_mₑ": 30, "electron_masses_by_direction_mₑ": {"at 7° from [011]": 20, "at 24° from b": 27, "at 10° from the normal to the bc plane": "over 50"}, "electron_density_of_states_mass_mₑ": 12, "effective_density_of_conduction_states_at_300_K_per_cm3": 1.1e+21, "conduction_bottom_at": "Γ", "distance_to_the_next_conduction_band_eV": 0.0, "hole_mass_mₑ": 5.9, "hole_masses_by_direction_mₑ": {"along b": 2.0, "at 11° from a": "over 50", "normal to the ab plane": "over 50"}, "hole_density_of_states_mass_mₑ": 6.6, "effective_density_of_valence_states_at_300_K_per_cm3": 4.2e+20, "valence_top_at": "zone-boundary point k = (0, 0.5, 0)", "distance_to_the_next_valence_band_eV": 0.11}, "structure": {"cell": {"a": 8.064, "b": 8.107, "c": 12.868, "alpha": 98.53, "beta": 108.32, "gamma": 100.8}, "sites": [["C", "2i", 0.0097, 0.3995, 0.2818], ["C", "2i", 0.1546, 0.7517, 0.7715], ["C", "2i", 0.2157, 0.2521, 0.2239], ["C", "2i", 0.2265, 0.4869, 0.1056], ["C", "2i", 0.2353, 0.3263, 0.1291], ["C", "2i", 0.2411, 0.3029, 0.4162], ["C", "2i", 0.2496, 0.5194, 0.007], ["C", "2i", 0.272, 0.2061, 0.0554], ["C", "2i", 0.2717, 0.8186, 0.4092], ["C", "2i", 0.2832, 0.3961, 0.9341], ["C", "2i", 0.2839, 0.7727, 0.5111], ["C", "2i", 0.297, 0.2359, 0.9582], ["C", "2i", 0.4104, 0.8149, 0.3669], ["C", "2i", 0.4203, 0.2664, 0.4636], ["C", "2i", 0.4403, 0.2303, 0.5686], ["C", "2i", 0.4375, 0.7309, 0.576], ["H", "2i", 0.0089, 0.4741, 0.3591], ["H", "2i", 0.0168, 0.4854, 0.2251], ["H", "2i", 0.1553, 0.8219, 0.8509], ["H", "2i", 0.1597, 0.8414, 0.7166], ["H", "2i", 0.153, 0.857, 0.3628], ["H", "2i", 0.1722, 0.772, 0.5408], ["H", "2i", 0.2024, 0.586, 0.1611], ["H", "2i", 0.2418, 0.6439, 0.988], ["H", "2i", 0.2761, 0.7042, 0.7885], ["H", "2i", 0.3013, 0.4244, 0.8581], ["H", "2i", 0.3275, 0.1408, 0.9032], ["H", "2i", 0.4046, 0.8491, 0.2878], ["H", "2i", 0.4427, 0.6965, 0.6547], ["O", "2i", 0.1338, 0.8752, 0.042], ["O", "2i", 0.1471, 0.1159, 0.6187], ["O", "2i", 0.3096, 0.4215, 0.6895], ["O", "2i", 0.4582, 0.9946, 0.1475], ["N", "2i", 0.1455, 0.3085, 0.4808], ["N", "2i", 0.18, 0.3412, 0.3124], ["N", "2i", 0.2311, 0.0957, 0.2229], ["S", "2i", 0.2532, 0.2665, 0.6025], ["S", "2i", 0.2788, 0.0208, 0.1111]], "relaxed_in": "r²SCAN+rVV10", "starting_structure": "a measured one from the Crystallography Open Database"}, "ground_state": {"method": "r²SCAN+rVV10", "program": "dft", "energy_above_hull_meV_per_atom": 284, "magnetic_order": "none"}, "notes_on_the_results": {"notes": ["Electrons, whose edge lies at Γ: 19.9 mₑ at 7° from [011], 27.1 at 24° from b and 87 at 10° from the normal to the bc plane, with a harmonic mean of 30.4. Their density-of-states mass, with all bands and valleys, is 12.3 mₑ. At the edge's own wavevector, the next band lies 0.05 eV higher. Among the states within 0.1 eV of the edge, that vertical distance falls to zero.", "Holes, whose edge lies at the zone-boundary point k = (0, 0.5, 0): 2.04 mₑ along b, 66 at 11° from a and 470 normal to the ab plane, with a harmonic mean of 5.92. Their density-of-states mass, with all bands and valleys, is 6.56 mₑ. At the edge's own wavevector, the next band lies 0.19 eV lower. Among the states within 0.1 eV of the edge, that vertical distance falls to about 0.11 eV."], "on_the_method": {"known_error": "We have no test on crystals of molecules or on bands as narrow as its electrons' and holes', whose masses depend strongly on the functional, and whose real carriers often hop as small polarons."}}, "run_times": {"this_property": ["r²SCAN+rVV10 single point with band energies, 6 runs (76 atoms, 18 k-points): from 11 s (bands at 1 k-point) to 2.7 min (bands at 320 k-points) on 16 vCPUs, summing to 6.1 min.", "BoltzTraP2, band interpolation and Boltzmann transport (76 atoms, 8 bands, 477 irreducible k-points): 4 s on 4 vCPUs (AMD EPYC).", "Together these used 98 vCPU-minutes."]}}